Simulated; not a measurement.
{"formula": "KHgCrCl6", "space_group": "P-31c", "property": "Bader charges", "method": {"name": "r²SCAN+U+rVV10 (U = 1 eV on Cr), with Bader's analysis of the density", "program": "our DFT code", "known_error": "In our tests on over 100 crystals, our DFT code's and VASP's mean charges of an element differed by 0.01 e in the median, and by about 0.3 e at most, in perchlorates, where our DFT code's match a calculation with all the electrons."}, "notes": ["A Bader charge is not an oxidation state: in a salt it's usually smaller, and in an alloy it also counts how the atoms share the space.", "Our own script averages the atoms' charges, and gives any maximum of the density on a bond between two like atoms of a non-metal or metalloid to those atoms.", "The values leave out spin–orbit coupling.", "The remaining notes are on the crystal's structure and ground state.", "In our tests on five chlorides and bromides, the gap in r²SCAN with a U was up to 1.5 eV too narrow.", "r²SCAN+U+rVV10 can choose the wrong magnetic order, or give one to a crystal that really has none."], "values": {"mean_charges_e": {"K": 0.87, "Hg": 0.97, "Cr": 1.68, "Cl": -0.59}, "mean_basin_volumes_Å3": {"K": 21.4, "Hg": 20.1, "Cr": 9.1, "Cl": 31.5}}, "structure": {"cell": {"a": 6.596, "c": 13.007}, "sites": [["K", "2b", 0, 0, 0], ["Hg", "2c", "1/3", "2/3", 0.25], ["Cr", "2d", "2/3", "1/3", 0.25], ["Cl", "12i", 0.0358, 0.3861, 0.6431]], "relaxed_in": "r²SCAN+U+rVV10 (U = 1 eV on Cr)", "starting_structure": "a calculated one from the Alexandria database"}, "ground_state": {"method": "r²SCAN+U+rVV10", "program": "our DFT code", "energy_above_hull_meV_per_atom": 35, "magnetic_order": "antiferromagnetic"}, "notes_on_the_results": {"notes": ["The basins leave out 2% of the cell, where the density is under 0.001 electrons per bohr³."]}, "run_times": {"this_property": ["Our DFT code, r²SCAN+U+rVV10 single point with Bader charges (36 atoms, 54 k-points, spin-polarised): 2.0 min on 16 vCPUs (Intel Xeon)."]}}